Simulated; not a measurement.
{"fragment": "H2", "formula": "H2", "covered_by": "Al*, 23 in the cell, or 15.7 a nm²", "face": "θ-CuAl₂(001)", "about": "Part of a network of reactions for the thermal atomic layer deposition of CuAl2 on itself. The slab was cut from the crystal at rev-vdW-DF2's lattice (a = 6.044, c = 4.870 Å), and is 7.1 Å thick, with its lowest 55% of atoms held and Al outermost. In rev-vdW-DF2 it had the lowest surface energy of 29 endings of 9 low-index faces that aren't polar, each in its smallest cell, at chemical potentials midway between those of the film's equilibria with its two neighbouring solids. In rev-vdW-DF2's tests of this slab with Cl, CO and an adatom, a finer k-mesh than the energies' moved an energy of adsorption by up to 0.07 eV (5.8%), a wider cell (where the site was the same) by 0.02 eV (1.8%), and more held layers by 0.10 eV (8.0%), where the percentages are of those energies' mean size. The film is taken to be this form of the crystal, though it may grow in another, or be amorphous.", "method": "Plane-wave PAW DFT in our DFT code. rev-vdW-DF2 made the structures and vibrations, from starts that learned potentials proposed, and r²SCAN+rVV10, optB88-vdW and RPBE are single points on those structures. optB88-vdW is close kin to rev-vdW-DF2, so their agreement shows little. RPBE has no dispersion, so it binds large fragments too weakly, to the slab and to each other. A star marks what is adsorbed. Energies are electronic, with no zero-point energy unless they say so. PET-MAD ran with D3 dispersion. The slab is Al64Cu24, with its lowest 48 atoms held, in a cell of 1.46 nm² by 27.5 Å, with a dipole correction. Its k-mesh is 3×3 for structures and 3×3 for energies, which are extrapolated from a Gaussian smearing of 0.2 eV. Each energy had a search for lower electronic states. rev-vdW-DF2's also tested for a magnet, and the other methods have spin only where it found one. In a bond or a structure the slab's atoms are marked (s) and the layer's (l), and z is from the slab's highest atom under the layer alone. Atoms count as bonded within 1.22 times the sum of their covalent radii plus 0.1 Å, and hollows of different stacking aren't told apart. Wavenumbers are with the slab held still, so by the reduced mass the stretch of a bond to one of its atoms is too low, by up to about half where that atom is much the lighter. The layer is held still too, so the stretch of a heavy atom's bond to one of its light atoms can be several times too low. The layer serves as the surface. Its atoms stay near their places in the lowest arrangement found in which all touch the slab, and none of the slab's moves by over about 1.8 Å. Each energy is taken against that layer alone. Whatever the equation names is added to the whole layer. Whether such a layer would form, or last at a process's temperature, isn't tested here.", "the_layer_alone_in_rev-vdW-DF2": {"copies_by_their_bonds": {"Al to 4 Al and 1 Cu": 7, "Al to 1 Al": 6, "Al to 2 Al": 5, "Al to 3 Al": 3, "no bond to the slab": 2}, "contacts_of_bonding_length_between_copies": {"Al–Al": 59}}, "known_errors": ["Against 9 binding energies of H, O and small molecules on Ru, Rh and Ir, derived from measurements, the mean absolute error was 0.33 eV (29% of the mean size) in rev-vdW-DF2, 0.49 (43%) in r²SCAN+rVV10, 0.33 (29%) in optB88-vdW and 0.29 (25%) in RPBE. In rev-vdW-DF2, all of them were too strong. RPBE's error is mostly that of NH₃ and two alkanes, which it binds too weakly or not at all. In rev-vdW-DF2, 7 differences between them of over 0.2 eV (0.61 on average) were 25% off, and 100% had the right sign. So rev-vdW-DF2 missed our pass mark (0.2 eV and 25%, with differences under 50% off and 85% right in sign). Trends between faces are barely tested. No measured case had a halogen, a precursor or a large ligand, or was on Mo or a compound.", "That check is of clean faces. Among spectators only two values were checked, water's binding among O on Ru and CO's barrier to burning among O on Rh (with 0.44 of a layer, against the measured 0.5), and the mean absolute error was 0.18 eV (20% of the mean size) in rev-vdW-DF2, 0.33 (37%) in r²SCAN+rVV10, 0.18 (21%) in optB88-vdW and 0.27 (30%) in RPBE. These are too few for a pass.", "A lower arrangement may exist. A fragment that is no step's reactant has seldom had such a start.", "Of 161 random states and tops on covered faces, a search twice as long from another seed found one lower by over 0.1 eV for 29 (18%), by 1.12 eV at most, and only a higher one for 25. It found one for 1 of the 2 that had none.", "In 14 random cases with no spin in the narrower cells, VASP's r²SCAN+rVV10 gave the saddles' heights over their two ends within 0.008 eV of this program's on average (1.0% of their mean size), and 0.04 eV at worst."], "search": "The learned potential PET-MAD relaxed 40 starts, and then 16 changes to the lowest. The starts brought the free molecule down onto the layer, so a lower form may lie behind a barrier. Another learned potential relaxed the lowest again, with more starts. DFT relaxed 5 of the proposed structures.", "reaction": "H2(g) → H2*", "its_energy_eV": {"covered": {"rev-vdW-DF2": -0.05, "r²SCAN+rVV10": -0.04, "optB88-vdW": -0.07, "RPBE": 0.01, "range": "0.08 eV, of values near zero (0.03 eV without RPBE)", "signs": "too near zero to tell"}, "clean": {"rev-vdW-DF2": -0.05, "r²SCAN+rVV10": -0.05, "optB88-vdW": -0.06, "RPBE": 0.01}}, "rise_from_the_clean_face_eV": {"rev-vdW-DF2": 0.0, "r²SCAN+rVV10": 0.01, "optB88-vdW": -0.01, "RPBE": 0.0, "range": "0.02 eV, of values near zero (0.02 eV without RPBE)", "signs": "too near zero to tell"}, "in_rev-vdW-DF2": {"bonded": "no bond to the slab", "bonded_on_the_clean_face": "no bond to the slab", "bonds_to_the_slab_Å": "none, and the nearest contact is 3.85 Å", "own_bonds_Å": {"H1–H2": 0.75}, "bader_charge_e": -0.02, "bader_charges_e": {"H1": -0.01, "H2": -0.01}, "work_function_eV": {"the_layer_alone": 4.32, "with_it": 4.31}, "wavenumbers_cm-1": "82i 21 90 113 134 4266", "structure_Å": "H1 0.00 0.00 5.02; H2 -0.39 0.24 5.62"}, "doubts": ["Some of these results are doubtful; see the notes after them."], "notes_on_the_results": {"doubts": ["H2* has an imaginary mode, of 82i cm⁻¹, so a lower structure may lie near."]}, "run_times": ["a search for a fragment's layers with the learned potential PET-MAD (116 atoms): 3,541 s on 16 vCPUs (AMD EPYC).", "anneals by molecular dynamics, and relaxations with a learned potential, and not DFT (111 atoms): 121 s on one shared H100.", "relaxations with a learned potential, and not DFT, 2 runs (111 to 113 atoms): 2 to 5 s each on one shared H100.", "rev-vdW-DF2 relaxation of a slab in our DFT code, 13 runs (111 to 113 atoms): 81 to 1,164 s each on 16 vCPUs (AMD EPYC, Intel Xeon).", "rev-vdW-DF2 single point on a slab in our DFT code, with a search for lower electronic states, 4 runs (111 to 113 atoms): 62 to 259 s each on 16 vCPUs (AMD EPYC, Intel Xeon).", "a search for a fragment's poses with the learned potential PET-MAD (113 atoms): 119 s on 16 vCPUs (Intel Xeon).", "r²SCAN+rVV10 single point on a slab in our DFT code, with a search for lower electronic states, 2 runs (111 to 113 atoms): 134 to 407 s each on 16 vCPUs (AMD EPYC).", "optB88-vdW single point on a slab in our DFT code, with a search for lower electronic states, 2 runs (111 to 113 atoms): 44 to 56 s each on 16 vCPUs (AMD EPYC).", "RPBE single point on a slab in our DFT code, with a search for lower electronic states, 2 runs (111 to 113 atoms): 40 to 63 s each on 16 vCPUs (AMD EPYC, Intel Xeon).", "rev-vdW-DF2 force constants of an adsorbate by finite differences in our DFT code (113 atoms): 743 s on 16 vCPUs (Intel Xeon)."]}